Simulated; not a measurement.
{"formula": "Nb2CAs", "space_group": "P6_3/mmc", "property": "the optical frequencies, with the atoms that move in each", "method": {"name": "lattice dynamics at Γ, starting from the crystal as relaxed in r²SCAN+D4", "program": "our DFT code", "run_in": "r²SCAN+D4", "as_run": ["Our DFT code calculated the vibrations at Γ from displacements in r²SCAN+D4, for the relaxed crystal."], "in_general": "The harmonic frequencies at the zone centre of the primitive cell are calculated in the ground state's own method and magnetic order, for a metal or an insulator. They leave out the longitudinal shift, anharmonicity and the rest of the zone, so they can't show that a crystal is stable. Against 15 or more crystals' measurements, r²SCAN's and HSE06's highest frequency was typically 2 or 3% off, more if soft. Our DFT code gives the force constants, or VASP the forces on displaced atoms, from which our own scripts take them. The scripts impose the crystal's symmetry and the acoustic sum rule, and find the modes."}, "notes": ["Our DFT code calculated the vibrations at Γ from displacements in r²SCAN+D4, for the relaxed crystal."], "structure": {"cell": {"a": 3.335, "c": 11.864}, "sites": [["Nb", "4f", "1/3", "2/3", 0.5944], ["C", "2a", 0, 0, 0], ["As", "2c", "1/3", "2/3", 0.25]], "relaxed_in": "r²SCAN+D4", "starting_structure": "a calculated one from the Materials Project"}, "values": {"lowest_optical_vibration_at_Γ_in_cm⁻¹": 114, "highest_vibration_at_Γ_without_the_longitudinal_shift_in_cm⁻¹": 604}, "notes_on_the_results": {"notes": ["Optical vibrations at Γ in cm⁻¹, each with the element that has the largest share of its kinetic energy: 114 (×2, 94% Nb), 134 (×2, 65% As), 158 (97% Nb), 193 (59% As), 196 (×2, 100% Nb), 206 (×2, 72% As), 237 (×2, 65% Nb), 256 (71% As), 279 (100% Nb), 285 (59% Nb), 533 (96% C), 536 (97% C), 596 (×2, 94% C), 604 (×2, 94% C).", "Each element's frequency in cm⁻¹, if one of its atoms moved in every primitive cell, all in step, with the other atoms held, as a root mean square over sites and directions: Nb 203, C 565 and As 197. That leaves out the forces between an atom and its own copies, the nearest 3.3 Å away, so an atom that moved alone could be far faster. The root mean square of all the frequencies at Γ, with the three acoustic ones as zero, is 331 cm⁻¹."]}, "run_times": {"this_calculation": ["Our DFT code, r²SCAN+D4 finite-difference Γ-point phonons with their ground state (8 atoms, 1,125 k-points): 74 s on 16 vCPUs (AMD EPYC)."]}}